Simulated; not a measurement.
{"formula": "TiTaCo", "space_group": "Fmmm", "property": "plasma frequency and Fermi velocity", "method": {"name": "r²SCAN", "program": "The DFT code and BoltzTraP2 26.3.1", "known_error": "In our tests on 28 metals, its plasma frequencies missed the measured ones by 13% in the median and were mostly too high, most of all in the magnets Fe and FeSn, at 1.7 and 2.6 times the measured."}, "notes": ["BoltzTraP2 interpolated the bands from 2744 irreducible k-points. The sums over the Fermi surface are at 300 K, without spin–orbit coupling. The plasma frequency is Drude's, unscreened. All electrons are taken to have one mean free path λ, which isn't calculated. Correlations that make electrons heavier are left out.", "These are the figures of the magnetic order that is given, and can change much with that order.", "The remaining notes are on the crystal's structure and ground state.", "r²SCAN puts the magnetic metals Cr, Fe and Co too low in energy beside many of their compounds, so one that has been made can seem unstable, most of all where that element is among its competing phases."], "caution": "The crystal's structure or ground state is in some doubt; see the notes after the results.", "values": {"plasma_frequency_eV": 2.79, "rms_fermi_velocity_1e5_m_per_s": 2.32, "resistivity_times_mean_free_path_1e-16_ohm_m2": 15.9, "lowest_plasma_frequency_eV": 2.66, "highest_plasma_frequency_eV": 2.88, "resistivity_times_mean_free_path_along_best_axis_1e-16_ohm_m2": 15.0, "resistivity_times_mean_free_path_along_worst_axis_1e-16_ohm_m2": 17.5, "spin_polarisation_of_current_percent": -8}, "structure": {"cell": {"a": 5.038, "b": 8.389, "c": 8.493}, "sites": [["Ti", "8i", 0, 0, 0.1657], ["Ta", "8h", 0, 0.3366, 0], ["Co", "8f", 0.25, 0.25, 0.25]], "relaxed_in": "r²SCAN", "starting_structure": "a calculated one from the Alexandria database"}, "ground_state": {"method": "r²SCAN", "program": "dft", "energy_above_hull_meV_per_atom": 109, "magnetic_order": "ferromagnetic", "kind_of_order_is_decided_in_this_method": false}, "notes_on_the_results": {"notes": ["The plasma frequency is 2.88 eV along b, 2.82 along c and 2.66 along a, with a root mean square of 2.79.", "The resistivity times λ is 15.0 × 10⁻¹⁶ Ω m² along b, 15.3 along c and 17.5 along a, with a harmonic mean of 15.9.", "The mean plasma frequency is 1.89 eV for the majority spin and 2.05 eV for the minority spin, which add in squares. In these sums the two spins have 0.37 and 0.46 states per eV and atom, with root-mean-square velocities of 2.36 and 2.29 × 10⁵ m/s. With one relaxation time, the current's spin polarisation is 8%, in favour of the minority spin.", "The remaining notes are on the crystal's structure and ground state.", "The magnetic order is undecided, since the lowest states are too close to rank with confidence. DFT often gives a metal weak moments that the real one lacks, so this one's may not be real."]}, "run_times": {"this_property": ["r²SCAN single point with band energies, 9 runs (6 atoms, 10×10×10 k-mesh, spin-polarised): from 14 s (bands at 320 k-points) to 38 s (bands at 915 k-points) on 16 vCPUs (AMD EPYC), summing to 3.6 min.", "BoltzTraP2, band interpolation and Boltzmann transport, 4 runs (6 atoms, 12 bands): from 5 s (136 irreducible k-points) to 54 s (2,744 irreducible k-points) on 4 vCPUs (AMD EPYC), summing to 78 s.", "Together these used 64 vCPU-minutes."]}}